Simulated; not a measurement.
{"series": "Dopants on 6.25% of the In sites of InAlP₂ (6.8×10²⁰ cm⁻³)", "what_changes": "the dopant", "about": "These values are gathered from the members' own records, and the series may have further members that aren't given here. A pair of members is compared in the methods that have both. The methods disagree on it if two put it in opposite orders, each by more than any stated margin, and it's otherwise too close to tell if one is within that margin. Signs are counted likewise. A percentage is null where the mean size is within the margin. Agreement between methods doesn't show that they're right.", "quantities": [{"quantity": "free electrons for each dopant, with holes negative", "methods_and_checks": ["Plane-wave PAW calculations in VASP 6.6.1 (our patched build) of ordered supercells with the undoped lattice, on r²SCAN's structures (with rVV10 in a layered host), with no spin–orbit coupling. Our own script unfolds their bands onto the host's."], "members": [{"member": "Be", "note": "In TASK the conduction edge is another state than in the other methods.", "HSE06": -1.0, "r²SCAN": -1.0, "TASK": -1.0, "LAK": -1.0}, {"member": "C", "note": "It lowers its site's symmetry to the point group m. Another site or form lies close, and the other methods might prefer it. In r²SCAN, TASK and LAK it has a moment. In TASK a band edge isn't well defined. In r²SCAN and LAK other states lie between the host's edges, so the cell's own gap is narrower. In TASK the conduction edge is another state than in the other methods.", "r²SCAN": 0.0, "TASK": 0.0, "LAK": 0.0}, {"member": "Mg", "note": "In TASK the conduction edge is another state than in the other methods.", "HSE06": -1.0, "r²SCAN": -1.0, "TASK": -1.0, "LAK": -1.0}, {"member": "Si", "note": "In TASK the conduction edge is another state than in the other methods.", "HSE06": 1.0, "r²SCAN": 1.0, "TASK": 1.0, "LAK": 1.0}, {"member": "Zn", "note": "In TASK the conduction edge is another state than in the other methods.", "HSE06": -1.0, "r²SCAN": -1.0, "TASK": -1.0, "LAK": -1.0}, {"member": "Ge", "note": "In r²SCAN, TASK and LAK it has a moment. In TASK its carriers are neither clearly free nor clearly bound. In TASK a band edge isn't well defined. In r²SCAN and LAK other states lie between the host's edges, so the cell's own gap is narrower. In TASK the conduction edge is another state than in the other methods.", "r²SCAN": 0.0, "LAK": 0.0}, {"member": "Cd", "note": "In TASK the conduction edge is another state than in the other methods.", "HSE06": -1.0, "r²SCAN": -1.0, "TASK": -1.0, "LAK": -1.0}, {"member": "Sn", "note": "In HSE06, TASK and LAK it has a moment. In HSE06, r²SCAN, TASK and LAK its carriers are neither clearly free nor clearly bound. In TASK a band edge isn't well defined. In TASK the conduction edge is another state than in the other methods."}], "agreement": {"margin": 0.15, "all methods": {"on_each_member's_sign": {"agree": 5, "disagree": 0, "too_close_to_tell": 2}, "on_each_pair's_order": {"agree": 14, "disagree": 0, "too_close_to_tell": 7}}, "LAK against r²SCAN": {"on_each_member's_sign": {"agree": 5, "disagree": 0, "too_close_to_tell": 2}, "on_each_pair's_order": {"agree": 14, "disagree": 0, "too_close_to_tell": 7}, "mean_difference": 0.0, "mean_absolute_difference_as_percent_of_the_mean_size": 0.0, "mean_absolute_difference_in_changes_between_members_as_percent_of_their_mean_size": 0.0}, "TASK against r²SCAN": {"on_each_member's_sign": {"agree": 5, "disagree": 0, "too_close_to_tell": 1}, "on_each_pair's_order": {"agree": 9, "disagree": 0, "too_close_to_tell": 6}, "mean_difference": 0.0, "mean_absolute_difference_as_percent_of_the_mean_size": 0.0, "mean_absolute_difference_in_changes_between_members_as_percent_of_their_mean_size": 0.0}, "HSE06 against r²SCAN": {"on_each_member's_sign": {"agree": 5, "disagree": 0}, "on_each_pair's_order": {"agree": 4, "disagree": 0, "too_close_to_tell": 6}, "mean_difference": 0.0, "mean_absolute_difference_as_percent_of_the_mean_size": 0.0, "mean_absolute_difference_in_changes_between_members_as_percent_of_their_mean_size": 0.0}}}, {"quantity": "the gap between the cell's own filled and empty bands, at the undoped lattice, in eV", "methods_and_checks": ["Plane-wave PAW calculations in VASP 6.6.1 (our patched build) of ordered supercells with the undoped lattice, on r²SCAN's structures (with rVV10 in a layered host), with no spin–orbit coupling. Our own script unfolds their bands onto the host's. It's over the k-points that were run, and counts the dopant's own bands. It's negative where they overlap, and isn't given where the carriers are clearly free or a band is partly filled. "], "members": [{"member": "Be", "note": "In TASK the conduction edge is another state than in the other methods."}, {"member": "C", "note": "It lowers its site's symmetry to the point group m. Another site or form lies close, and the other methods might prefer it. In r²SCAN, TASK and LAK it has a moment. In TASK a band edge isn't well defined. In r²SCAN and LAK other states lie between the host's edges, so the cell's own gap is narrower. In TASK the conduction edge is another state than in the other methods.", "r²SCAN": 0.979, "TASK": 1.056, "LAK": 1.098}, {"member": "Mg", "note": "In TASK the conduction edge is another state than in the other methods."}, {"member": "Si", "note": "In TASK the conduction edge is another state than in the other methods."}, {"member": "Zn", "note": "In TASK the conduction edge is another state than in the other methods."}, {"member": "Ge", "note": "In r²SCAN, TASK and LAK it has a moment. In TASK its carriers are neither clearly free nor clearly bound. In TASK a band edge isn't well defined. In r²SCAN and LAK other states lie between the host's edges, so the cell's own gap is narrower. In TASK the conduction edge is another state than in the other methods.", "r²SCAN": 0.011, "TASK": 0.097, "LAK": 0.185}, {"member": "Cd", "note": "In TASK the conduction edge is another state than in the other methods."}, {"member": "Sn", "note": "In HSE06, TASK and LAK it has a moment. In HSE06, r²SCAN, TASK and LAK its carriers are neither clearly free nor clearly bound. In TASK a band edge isn't well defined. In TASK the conduction edge is another state than in the other methods.", "HSE06": -0.01, "LAK": -0.011}], "agreement": {"margin": 0.01, "all methods": {"on_each_member's_sign": {"agree": 2, "disagree": 0, "too_close_to_tell": 1}, "on_each_pair's_order": {"agree": 1, "disagree": 0}}, "r²SCAN against LAK": {"on_each_member's_sign": {"agree": 2, "disagree": 0}, "on_each_pair's_order": {"agree": 1, "disagree": 0}, "mean_difference": -0.147, "mean_absolute_difference_as_percent_of_the_mean_size": 22.8, "mean_absolute_difference_in_changes_between_members_as_percent_of_their_mean_size": 6.0}, "TASK against LAK": {"on_each_member's_sign": {"agree": 2, "disagree": 0}, "on_each_pair's_order": {"agree": 1, "disagree": 0}, "mean_difference": -0.065, "mean_absolute_difference_as_percent_of_the_mean_size": 10.1, "mean_absolute_difference_in_changes_between_members_as_percent_of_their_mean_size": 5.0}}}, {"quantity": "the change in the gap between the host's band edges, at the undoped lattice, in eV", "methods_and_checks": ["Plane-wave PAW calculations in VASP 6.6.1 (our patched build) of ordered supercells with the undoped lattice, on r²SCAN's structures (with rVV10 in a layered host), with no spin–orbit coupling. Our own script unfolds their bands onto the host's. None of these functionals has the carriers' dynamical screening, which narrows a real doped crystal's gap, and only the hybrid has part of their exchange. The gap's narrowing by carriers missed our check: for Si in β-Ga₂O₃ and Zn in GaAs, HSE06 gave only about 12% of that inferred from measurements, and the meta-GGAs about 5%. For 11 isovalent dopants in tetrahedral hosts and In₂O₃, HSE06's change of gap, with the lattice free, always had the measured sign, and a median error of 0.02 eV, or 18% (15 to 34% in the meta-GGAs). It missed our check on the differences between one host's dopants. The array's shape matters. For 147 dopants in two shapes of cell, scaled to one concentration, r²SCAN's change of gap differed by a median of 0.012 eV (28% of it), and for one in ten by over 0.04 eV, or more than its own size. The edges are the host's own, at Γ and at M, and each is the mean of any states that the dopant splits, at one k-point of the cell. Its own states, a split-off one or another valley may lie further into the gap."], "members": [{"member": "Be", "note": "In TASK the conduction edge is another state than in the other methods.", "HSE06": -0.018, "r²SCAN": 0.018, "TASK": 0.019, "LAK": 0.012}, {"member": "C", "note": "It lowers its site's symmetry to the point group m. Another site or form lies close, and the other methods might prefer it. In r²SCAN, TASK and LAK it has a moment. In TASK a band edge isn't well defined. In r²SCAN and LAK other states lie between the host's edges, so the cell's own gap is narrower. In TASK the conduction edge is another state than in the other methods.", "r²SCAN": 0.053, "LAK": 0.017}, {"member": "Mg", "note": "In TASK the conduction edge is another state than in the other methods.", "HSE06": -0.016, "r²SCAN": 0.019, "TASK": 0.059, "LAK": 0.017}, {"member": "Si", "note": "In TASK the conduction edge is another state than in the other methods.", "HSE06": -0.046, "r²SCAN": -0.029, "TASK": -0.038, "LAK": -0.037}, {"member": "Zn", "note": "In TASK the conduction edge is another state than in the other methods.", "HSE06": -0.039, "r²SCAN": -0.007, "TASK": -0.009, "LAK": -0.013}, {"member": "Ge", "note": "In r²SCAN, TASK and LAK it has a moment. In TASK its carriers are neither clearly free nor clearly bound. In TASK a band edge isn't well defined. In r²SCAN and LAK other states lie between the host's edges, so the cell's own gap is narrower. In TASK the conduction edge is another state than in the other methods.", "r²SCAN": -0.021, "LAK": -0.026}, {"member": "Cd", "note": "In TASK the conduction edge is another state than in the other methods.", "HSE06": -0.067, "r²SCAN": -0.029, "TASK": -0.024, "LAK": -0.037}, {"member": "Sn", "note": "In HSE06, TASK and LAK it has a moment. In HSE06, r²SCAN, TASK and LAK its carriers are neither clearly free nor clearly bound. In TASK a band edge isn't well defined. In TASK the conduction edge is another state than in the other methods.", "HSE06": -0.029, "r²SCAN": -0.032, "LAK": -0.029}], "agreement": {"margin": 0.01, "all methods": {"on_each_member's_sign": {"agree": 5, "disagree": 2, "too_close_to_tell": 1}, "on_each_pair's_order": {"agree": 17, "disagree": 1, "too_close_to_tell": 10}}, "LAK against r²SCAN": {"on_each_member's_sign": {"agree": 7, "disagree": 0, "too_close_to_tell": 1}, "on_each_pair's_order": {"agree": 19, "disagree": 0, "too_close_to_tell": 9}, "mean_difference": -0.0085, "mean_absolute_difference_as_percent_of_the_mean_size": 35.6, "mean_absolute_difference_in_changes_between_members_as_percent_of_their_mean_size": 31.5}, "HSE06 against r²SCAN": {"on_each_member's_sign": {"agree": 3, "disagree": 2, "too_close_to_tell": 1}, "on_each_pair's_order": {"agree": 9, "disagree": 0, "too_close_to_tell": 6}, "mean_difference": -0.0258, "mean_absolute_difference_as_percent_of_the_mean_size": 120.1, "mean_absolute_difference_in_changes_between_members_as_percent_of_their_mean_size": 63.4}, "TASK against r²SCAN": {"on_each_member's_sign": {"agree": 4, "disagree": 0, "too_close_to_tell": 1}, "on_each_pair's_order": {"agree": 8, "disagree": 0, "too_close_to_tell": 2}, "mean_difference": 0.007, "mean_absolute_difference_as_percent_of_the_mean_size": 55.9, "mean_absolute_difference_in_changes_between_members_as_percent_of_their_mean_size": 73.4}}}, {"quantity": "the change in the gap once the lattice is free, in eV", "methods_and_checks": ["Plane-wave PAW calculations in VASP 6.6.1 (our patched build) of ordered supercells with the undoped lattice, on r²SCAN's structures (with rVV10 in a layered host), with no spin–orbit coupling. Our own script unfolds their bands onto the host's. None of these functionals has the carriers' dynamical screening, which narrows a real doped crystal's gap, and only the hybrid has part of their exchange. The gap's narrowing by carriers missed our check: for Si in β-Ga₂O₃ and Zn in GaAs, HSE06 gave only about 12% of that inferred from measurements, and the meta-GGAs about 5%. For 11 isovalent dopants in tetrahedral hosts and In₂O₃, HSE06's change of gap, with the lattice free, always had the measured sign, and a median error of 0.02 eV, or 18% (15 to 34% in the meta-GGAs). It missed our check on the differences between one host's dopants. The array's shape matters. For 147 dopants in two shapes of cell, scaled to one concentration, r²SCAN's change of gap differed by a median of 0.012 eV (28% of it), and for one in ten by over 0.04 eV, or more than its own size. The edges are the host's own, at Γ and at M, and each is the mean of any states that the dopant splits, at one k-point of the cell. Its own states, a split-off one or another valley may lie further into the gap. To that is added the undoped host's change of gap, in r²SCAN, under the strain that would free the doped cell."], "members": [{"member": "Be", "note": "In TASK the conduction edge is another state than in the other methods.", "HSE06": -0.053, "r²SCAN": -0.017, "LAK": -0.022}, {"member": "C", "note": "It lowers its site's symmetry to the point group m. Another site or form lies close, and the other methods might prefer it. In r²SCAN, TASK and LAK it has a moment. In TASK a band edge isn't well defined. In r²SCAN and LAK other states lie between the host's edges, so the cell's own gap is narrower. In TASK the conduction edge is another state than in the other methods.", "r²SCAN": 0.026, "LAK": -0.01}, {"member": "Mg", "note": "In TASK the conduction edge is another state than in the other methods.", "HSE06": -0.039, "r²SCAN": -0.004, "LAK": -0.006}, {"member": "Si", "note": "In TASK the conduction edge is another state than in the other methods.", "HSE06": -0.072, "r²SCAN": -0.055, "LAK": -0.063}, {"member": "Zn", "note": "In TASK the conduction edge is another state than in the other methods.", "HSE06": -0.066, "r²SCAN": -0.034, "LAK": -0.04}, {"member": "Ge", "note": "In r²SCAN, TASK and LAK it has a moment. In TASK its carriers are neither clearly free nor clearly bound. In TASK a band edge isn't well defined. In r²SCAN and LAK other states lie between the host's edges, so the cell's own gap is narrower. In TASK the conduction edge is another state than in the other methods.", "r²SCAN": -0.033, "LAK": -0.038}, {"member": "Cd", "note": "In TASK the conduction edge is another state than in the other methods.", "HSE06": -0.088, "r²SCAN": -0.049, "LAK": -0.057}, {"member": "Sn", "note": "In HSE06, TASK and LAK it has a moment. In HSE06, r²SCAN, TASK and LAK its carriers are neither clearly free nor clearly bound. In TASK a band edge isn't well defined. In TASK the conduction edge is another state than in the other methods.", "HSE06": -0.038, "r²SCAN": -0.041, "LAK": -0.038}], "agreement": {"margin": 0.01, "all methods": {"on_each_member's_sign": {"agree": 6, "disagree": 0, "too_close_to_tell": 2}, "on_each_pair's_order": {"agree": 19, "disagree": 1, "too_close_to_tell": 8}}, "LAK against r²SCAN": {"on_each_member's_sign": {"agree": 6, "disagree": 0, "too_close_to_tell": 2}, "on_each_pair's_order": {"agree": 22, "disagree": 0, "too_close_to_tell": 6}, "mean_difference": -0.00837, "mean_absolute_difference_as_percent_of_the_mean_size": 28.2, "mean_absolute_difference_in_changes_between_members_as_percent_of_their_mean_size": 36.2}, "HSE06 against r²SCAN": {"on_each_member's_sign": {"agree": 5, "disagree": 0, "too_close_to_tell": 1}, "on_each_pair's_order": {"agree": 9, "disagree": 1, "too_close_to_tell": 5}, "mean_difference": -0.026, "mean_absolute_difference_as_percent_of_the_mean_size": 81.0, "mean_absolute_difference_in_changes_between_members_as_percent_of_their_mean_size": 75.4}}}, {"quantity": "the Fermi level's depth into the valence band, in eV", "methods_and_checks": ["Plane-wave PAW calculations in VASP 6.6.1 (our patched build) of ordered supercells with the undoped lattice, on r²SCAN's structures (with rVV10 in a layered host), with no spin–orbit coupling. Our own script unfolds their bands onto the host's. The rise of the absorption edge, or of the Fermi level over the valence edge, missed our check: for 10 donors in oxides and GaN, HSE06's was always above the measured one, by a median of 0.24 eV, or 82%, and the meta-GGAs' by 0.23 to 0.29 eV. It had the right order in 39 of the 41 pairs of one lab's samples that differ by over 0.05 eV. Between two shapes of cell, for 120 donors and acceptors in r²SCAN, the dopant's effect on the Fermi level differed by a median of 0.006 eV (2% of its depth), and for one in ten by over 0.04 eV (9%). Its effect on the mass differed by under 4% of the mass for nine in ten."], "members": [{"member": "Be", "note": "In TASK the conduction edge is another state than in the other methods.", "HSE06": 0.22, "r²SCAN": 0.198, "TASK": 0.204, "LAK": 0.188}, {"member": "Mg", "note": "In TASK the conduction edge is another state than in the other methods.", "HSE06": 0.22, "r²SCAN": 0.198, "TASK": 0.203, "LAK": 0.187}, {"member": "Zn", "note": "In TASK the conduction edge is another state than in the other methods.", "HSE06": 0.225, "r²SCAN": 0.203, "TASK": 0.208, "LAK": 0.191}, {"member": "Cd", "note": "In TASK the conduction edge is another state than in the other methods.", "HSE06": 0.217, "r²SCAN": 0.197, "TASK": 0.201, "LAK": 0.183}], "agreement": {"margin": 0.03, "all methods": {"on_each_member's_sign": {"agree": 4, "disagree": 0}, "on_each_pair's_order": {"agree": 0, "disagree": 0, "too_close_to_tell": 6}}, "r²SCAN against HSE06": {"on_each_member's_sign": {"agree": 4, "disagree": 0}, "on_each_pair's_order": {"agree": 0, "disagree": 0, "too_close_to_tell": 6}, "mean_difference": -0.0215, "mean_absolute_difference_as_percent_of_the_mean_size": 9.8, "mean_absolute_difference_in_changes_between_members_as_percent_of_their_mean_size": null}, "TASK against HSE06": {"on_each_member's_sign": {"agree": 4, "disagree": 0}, "on_each_pair's_order": {"agree": 0, "disagree": 0, "too_close_to_tell": 6}, "mean_difference": -0.0165, "mean_absolute_difference_as_percent_of_the_mean_size": 7.5, "mean_absolute_difference_in_changes_between_members_as_percent_of_their_mean_size": null}, "LAK against HSE06": {"on_each_member's_sign": {"agree": 4, "disagree": 0}, "on_each_pair's_order": {"agree": 0, "disagree": 0, "too_close_to_tell": 6}, "mean_difference": -0.0333, "mean_absolute_difference_as_percent_of_the_mean_size": 15.1, "mean_absolute_difference_in_changes_between_members_as_percent_of_their_mean_size": null}}}, {"quantity": "the holes' optical mass, in free electron masses", "methods_and_checks": ["Plane-wave PAW calculations in VASP 6.6.1 (our patched build) of ordered supercells with the undoped lattice, on r²SCAN's structures (with rVV10 in a layered host), with no spin–orbit coupling. Our own script unfolds their bands onto the host's. The masses missed our check against measured plasma energies: for 10 pairs of host and dopant, HSE06's median error was 32%, and the meta-GGAs' 19 to 34%. In HSE06, Mo in In₂O₃ got no mass, and counts as a miss. P in Ge was within 1%, Sn in In₂O₃ about 10% too light, C in GaAs 45% too heavy, and Nb in SrTiO₃ 65% too light. Two labs' masses for Al in ZnO themselves differ by a factor of 1.8. Between two shapes of cell, for 120 donors and acceptors in r²SCAN, the dopant's effect on the Fermi level differed by a median of 0.006 eV (2% of its depth), and for one in ten by over 0.04 eV (9%). Its effect on the mass differed by under 4% of the mass for nine in ten."], "members": [{"member": "Be", "note": "In TASK the conduction edge is another state than in the other methods.", "HSE06": 0.617, "r²SCAN": 0.663, "TASK": 0.648, "LAK": 0.7}, {"member": "Mg", "note": "In TASK the conduction edge is another state than in the other methods.", "HSE06": 0.639, "r²SCAN": 0.69, "TASK": 0.677, "LAK": 0.729}, {"member": "Zn", "note": "In TASK the conduction edge is another state than in the other methods.", "HSE06": 0.617, "r²SCAN": 0.664, "TASK": 0.651, "LAK": 0.703}, {"member": "Cd", "note": "In TASK the conduction edge is another state than in the other methods.", "HSE06": 0.63, "r²SCAN": 0.681, "TASK": 0.672, "LAK": 0.723}], "agreement": {"margin": 0.05, "all methods": {"on_each_member's_sign": {"agree": 4, "disagree": 0}, "on_each_pair's_order": {"agree": 0, "disagree": 0, "too_close_to_tell": 6}}, "r²SCAN against HSE06": {"on_each_member's_sign": {"agree": 4, "disagree": 0}, "on_each_pair's_order": {"agree": 0, "disagree": 0, "too_close_to_tell": 6}, "mean_difference": 0.0488, "mean_absolute_difference_as_percent_of_the_mean_size": 7.8, "mean_absolute_difference_in_changes_between_members_as_percent_of_their_mean_size": null}, "TASK against HSE06": {"on_each_member's_sign": {"agree": 4, "disagree": 0}, "on_each_pair's_order": {"agree": 0, "disagree": 0, "too_close_to_tell": 6}, "mean_difference": 0.0363, "mean_absolute_difference_as_percent_of_the_mean_size": 5.8, "mean_absolute_difference_in_changes_between_members_as_percent_of_their_mean_size": null}, "LAK against HSE06": {"on_each_member's_sign": {"agree": 4, "disagree": 0}, "on_each_pair's_order": {"agree": 0, "disagree": 0, "too_close_to_tell": 6}, "mean_difference": 0.088, "mean_absolute_difference_as_percent_of_the_mean_size": 14.1, "mean_absolute_difference_in_changes_between_members_as_percent_of_their_mean_size": null}}}, {"quantity": "the holes' optical mass over that of the undoped host's rigid bands with as many, less one, in %", "methods_and_checks": ["Plane-wave PAW calculations in VASP 6.6.1 (our patched build) of ordered supercells with the undoped lattice, on r²SCAN's structures (with rVV10 in a layered host), with no spin–orbit coupling. Our own script unfolds their bands onto the host's. Between two shapes of cell, for 120 donors and acceptors in r²SCAN, the dopant's effect on the Fermi level differed by a median of 0.006 eV (2% of its depth), and for one in ten by over 0.04 eV (9%). Its effect on the mass differed by under 4% of the mass for nine in ten."], "members": [{"member": "Be", "note": "In TASK the conduction edge is another state than in the other methods.", "HSE06": -2.0, "r²SCAN": 1.0, "TASK": 1.0, "LAK": 1.0}, {"member": "Mg", "note": "In TASK the conduction edge is another state than in the other methods.", "HSE06": 1.0, "r²SCAN": 5.0, "TASK": 6.0, "LAK": 5.0}, {"member": "Zn", "note": "In TASK the conduction edge is another state than in the other methods.", "HSE06": -2.0, "r²SCAN": 1.0, "TASK": 2.0, "LAK": 1.0}, {"member": "Cd", "note": "In TASK the conduction edge is another state than in the other methods.", "HSE06": 0.0, "r²SCAN": 4.0, "TASK": 5.0, "LAK": 4.0}], "agreement": {"margin": 8.0, "all methods": {"on_each_member's_sign": {"agree": 0, "disagree": 0, "too_close_to_tell": 4}, "on_each_pair's_order": {"agree": 0, "disagree": 0, "too_close_to_tell": 6}}, "r²SCAN against HSE06": {"on_each_member's_sign": {"agree": 0, "disagree": 0, "too_close_to_tell": 4}, "on_each_pair's_order": {"agree": 0, "disagree": 0, "too_close_to_tell": 6}, "mean_difference": 3.5, "mean_absolute_difference_as_percent_of_the_mean_size": null, "mean_absolute_difference_in_changes_between_members_as_percent_of_their_mean_size": null}, "TASK against HSE06": {"on_each_member's_sign": {"agree": 0, "disagree": 0, "too_close_to_tell": 4}, "on_each_pair's_order": {"agree": 0, "disagree": 0, "too_close_to_tell": 6}, "mean_difference": 4.25, "mean_absolute_difference_as_percent_of_the_mean_size": null, "mean_absolute_difference_in_changes_between_members_as_percent_of_their_mean_size": null}, "LAK against HSE06": {"on_each_member's_sign": {"agree": 0, "disagree": 0, "too_close_to_tell": 4}, "on_each_pair's_order": {"agree": 0, "disagree": 0, "too_close_to_tell": 6}, "mean_difference": 3.5, "mean_absolute_difference_as_percent_of_the_mean_size": null, "mean_absolute_difference_in_changes_between_members_as_percent_of_their_mean_size": null}}}, {"quantity": "the lattice's mean linear strain over the dopants' density, in Å³", "methods_and_checks": [{"for": ["Be", "C", "Mg", "Zn", "Ge", "Cd"], "about": "r²SCAN in VASP 6.6.1 (our patched build): the stress of an ordered supercell, relaxed at the undoped lattice, over the host's stiffness. Against measured lattices, for 17 dopants in Si, Ge, diamond, GaAs, GaSb and two oxides, the median error in the strain over the dopants' density was 0.25 Å³, or 9%, with every sign right, which passed our check. In those oxides, Nb's in SrTiO₃ was 1% too large, and Sn's in In₂O₃ 37% too small. It has no layered host."}, {"for": ["Si", "Sn"], "about": "r²SCAN in VASP 6.6.1 (our patched build): the stress of an ordered supercell, relaxed at the undoped lattice, over the host's stiffness. Against measured lattices, for 17 dopants in Si, Ge, diamond, GaAs, GaSb and two oxides, the median error in the strain over the dopants' density was 0.25 Å³, or 9%, with every sign right, which passed our check. In those oxides, Nb's in SrTiO₃ was 1% too large, and Sn's in In₂O₃ 37% too small. It has no layered host. "}], "members": [{"member": "Be", "note": "In TASK the conduction edge is another state than in the other methods.", "r²SCAN": -7.2}, {"member": "C", "note": "It lowers its site's symmetry to the point group m. Another site or form lies close, and the other methods might prefer it. In r²SCAN, TASK and LAK it has a moment. In TASK a band edge isn't well defined. In r²SCAN and LAK other states lie between the host's edges, so the cell's own gap is narrower. In TASK the conduction edge is another state than in the other methods.", "r²SCAN": -9.51}, {"member": "Mg", "note": "In TASK the conduction edge is another state than in the other methods.", "r²SCAN": -0.87}, {"member": "Si", "note": "In TASK the conduction edge is another state than in the other methods.", "r²SCAN": -5.43}, {"member": "Zn", "note": "In TASK the conduction edge is another state than in the other methods.", "r²SCAN": -3.71}, {"member": "Ge", "note": "In r²SCAN, TASK and LAK it has a moment. In TASK its carriers are neither clearly free nor clearly bound. In TASK a band edge isn't well defined. In r²SCAN and LAK other states lie between the host's edges, so the cell's own gap is narrower. In TASK the conduction edge is another state than in the other methods.", "r²SCAN": -1.96}, {"member": "Cd", "note": "In TASK the conduction edge is another state than in the other methods.", "r²SCAN": -0.26}, {"member": "Sn", "note": "In HSE06, TASK and LAK it has a moment. In HSE06, r²SCAN, TASK and LAK its carriers are neither clearly free nor clearly bound. In TASK a band edge isn't well defined. In TASK the conduction edge is another state than in the other methods.", "r²SCAN": 0.93}]}, {"quantity": "the scattering potential for holes, in eV Å³", "methods_and_checks": ["Plane-wave PAW calculations in VASP 6.6.1 (our patched build) of ordered supercells with the undoped lattice, on r²SCAN's structures (with rVV10 in a layered host), with no spin–orbit coupling. Our own script unfolds their bands onto the host's. The array folds host states near the valence edge onto each other, and the dopant's self-consistent potential mixes them. The scattering potential is the root-mean-square matrix element between those that first become nearly level, about 0.19 eV from the edge and 0.55 Å⁻¹ apart, times the cell's volume. Where a second band is nearly level at the same wavevector, the mean includes the element with it too, which may be zero by symmetry. In the Born approximation the rate of scattering between them goes as its square. It isn't a mobility, and says nothing of scattering between other states. It's left out where the dopant mixes them strongly with further levels. It hasn't been checked against measurements."], "members": [{"member": "Be", "note": "In TASK the conduction edge is another state than in the other methods.", "HSE06": 23.0, "r²SCAN": 22.0, "TASK": 23.0, "LAK": 22.0}, {"member": "Mg", "note": "In TASK the conduction edge is another state than in the other methods.", "HSE06": 35.0, "r²SCAN": 31.0, "TASK": 32.0, "LAK": 34.0}, {"member": "Zn", "note": "In TASK the conduction edge is another state than in the other methods.", "HSE06": 42.0, "r²SCAN": 40.0, "TASK": 46.0, "LAK": 45.0}, {"member": "Cd", "note": "In TASK the conduction edge is another state than in the other methods.", "HSE06": 88.0, "r²SCAN": 76.0, "TASK": 82.0, "LAK": 82.0}], "agreement": {"margin": 10.0, "all methods": {"on_each_member's_sign": {"agree": 4, "disagree": 0}, "on_each_pair's_order": {"agree": 4, "disagree": 0, "too_close_to_tell": 2}}, "r²SCAN against HSE06": {"on_each_member's_sign": {"agree": 4, "disagree": 0}, "on_each_pair's_order": {"agree": 4, "disagree": 0, "too_close_to_tell": 2}, "mean_difference": -4.75, "mean_absolute_difference_as_percent_of_the_mean_size": 10.1, "mean_absolute_difference_in_changes_between_members_as_percent_of_their_mean_size": 17.3}, "TASK against HSE06": {"on_each_member's_sign": {"agree": 4, "disagree": 0}, "on_each_pair's_order": {"agree": 4, "disagree": 0, "too_close_to_tell": 2}, "mean_difference": -1.25, "mean_absolute_difference_as_percent_of_the_mean_size": 6.9, "mean_absolute_difference_in_changes_between_members_as_percent_of_their_mean_size": 16.3}, "LAK against HSE06": {"on_each_member's_sign": {"agree": 4, "disagree": 0}, "on_each_pair's_order": {"agree": 5, "disagree": 0, "too_close_to_tell": 1}, "mean_difference": -1.25, "mean_absolute_difference_as_percent_of_the_mean_size": 5.9, "mean_absolute_difference_in_changes_between_members_as_percent_of_their_mean_size": 13.4}}}]}